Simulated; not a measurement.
{"formula": "BiVO4", "space_group": "I4_1/a", "property": "an insulator's optical gap, which is its quasiparticle gap less the exciton's binding", "method": {"name": "G₀W₀ with the Bethe–Salpeter equation, starting from the crystal as relaxed in r²SCAN", "program": "dft", "as_run": ["Optical gap by G₀W₀ and the Bethe–Salpeter equation, in the DFT code, from r²SCAN's states on its structure from r²SCAN. Spin–orbit coupling, phonons and the ions' screening are left out."], "by_quantity": ["optical gap: G₀W₀ and the Bethe–Salpeter equation, for the lowest exciton, which may be dark or indirect; estimated for the indirect exciton, with the direct one at 3.07 eV"], "in_general": "The lowest singlet exciton's binding energy is taken off G₀W₀'s gap from r²SCAN. Spin–orbit coupling, phonons and the ions' screening are left out. The result missed 45 measured optical gaps above 3 eV by 0.4 eV on average, against HSE06's 0.8. It averaged 0.3 eV too low above 5 eV. Those tests extrapolated the basis, where this calculation takes the DFT code's correction for it, and their errors needn't hold where compact d or f levels form a band edge. The DFT code calculates the quasiparticle levels and solves the equation. Our own scripts extrapolate both in k-points, apply the DFT code's correction for the incomplete basis, subtract the binding from the gap, and use the Wannier–Mott formula for an exciton that is too wide.", "caveats": ["No parameter was fitted to measurement, but r²SCAN is G₀W₀'s usual start here because it came nearest to measured gaps in tests, which may have included this crystal."]}, "notes": ["Optical gap by G₀W₀ and the Bethe–Salpeter equation, in the DFT code, from r²SCAN's states on its structure from r²SCAN. Spin–orbit coupling, phonons and the ions' screening are left out."], "caution": "Some of these results are doubtful; see the notes after them.", "values": {"optical_gap_by_G₀W₀_and_the_Bethe–Salpeter_equation_in_eV": "3 (estimated for the indirect exciton, with the direct one at 3.07 eV)", "energy_of_the_lowest_direct_exciton_by_G₀W₀_and_the_Bethe–Salpeter_equation_in_eV": 3.07, "excess_of_the_least_direct_gap_over_the_band_gap_by_G₀W₀_before_the_exciton_in_eV": 0.07, "binding_energy_of_the_exciton_that_the_optical_gap_counts_in_eV": 0.31, "band_gap_by_G₀W₀_before_the_exciton_in_eV": 3.31, "is_found_to_have_a_dark_or_weak_lowest_exciton_with_no_bright_line_within_0.4_eV_(counted_as_no_if_its_brightness_isn't_calculated)": false}, "structure": {"origin_choice": 2, "cell": {"a": 5.121, "c": 11.624}, "sites": [["Bi", "4a", 0, 0.25, 0.125], ["V", "4b", 0, 0.25, 0.625], ["O", "16f", 0.1391, -0.001, 0.2963]], "relaxed_in": "r²SCAN", "starting_structure": "a calculated one from the Materials Project"}, "notes_on_the_results": {"notes": ["Band gap by G₀W₀: 3.31 eV, indirect, from a point near k = (0.32, 0.35, 0) to a point near k = (0.09, 0.5, 0). The least direct gap is 3.38 eV, at a point near k = (0.11, 0.46, 0). Here k is in the reciprocal axes of the conventional cell.", "On r²SCAN's bands, all moved by one shift, the equation binds the lowest singlet exciton by 0.32 eV below the least direct gap, with an electronic permittivity of 5.98 in the random-phase approximation, after numerical corrections to the 0.28 and 0.29 eV that meshes of 128 and 243 k-points give. On G₀W₀'s own levels, by a run on a coarse mesh, that becomes 0.31 eV.", "The lowest singlet (2 states alike) is bright.", "Optical gap: 3.00 eV, with a numerical error of about 0.25 eV. That error's share from the basis isn't measured for this crystal, but is taken as 40% of G₀W₀'s correction for it, and at least 0.25 eV. The optical gap is an estimate of the indirect exciton's energy. Only the direct exciton is calculated, which lies at 3.07 eV, and the indirect one is taken to be bound as strongly. A compact exciton gains less from an indirect gap, so the real edge may lie somewhat higher. Light makes an indirect exciton only with a phonon, so absorption begins weakly.", "The compact d levels of V converge very slowly with the basis in GW, so where they form a band edge, the gap rests on the DFT code's correction for that basis, and may be off by a few tenths of an eV. But its accuracy isn't established for V, where the error may be larger. Spin–orbit coupling narrows r²SCAN's gap by 0.14 eV, which isn't included."], "on_the_method": {"caveats": ["The optical gap is an estimate of the indirect exciton's energy.", "The compact d levels of V converge very slowly with the basis in GW, so where they form a band edge, the gap rests on the DFT code's correction for that basis, and may be off by a few tenths of an eV. But its accuracy isn't established for V, where the error may be larger."], "uncertainty_of_the_calculation": {"optical gap": "0.25 eV"}}}, "run_times": {"this_calculation": ["G₀W₀@r²SCAN quasiparticle energies with their ground state (12 atoms, 3×3×3 k-mesh, 398 bands, 100 eV screening cutoff): 19 s on 4 vCPUs (Intel Xeon).", "G₀W₀@r²SCAN quasiparticle energies with their ground state (12 atoms, 4×4×4 k-mesh, 398 bands, 100 eV screening cutoff): 27 s on 16 vCPUs (AMD EPYC).", "G₀W₀@r²SCAN quasiparticle energies without the basis correction, with their ground state (12 atoms, 4×4×4 k-mesh, 398 bands, 100 eV screening cutoff): 40 s on 4 vCPUs (Intel Xeon).", "G₀W₀@r²SCAN quasiparticle energies with the basis correction, with their ground state (12 atoms, 4×4×4 k-mesh, 283 bands, 100 eV screening cutoff): 46 s on 4 vCPUs (Intel Xeon).", "r²SCAN single point with band energies, 5 runs (12 atoms): from 6 s (75 k-points, bands at 12 k-points) to 19 s (256 k-points, bands at 53 k-points) on 4 vCPUs (AMD EPYC), summing to 52 s.", "r²SCAN DFPT permittivity and Born charges with their ground state (12 atoms, 144 k-points, 288-point k-mesh for the field's response in a reduced basis, 800-point k-mesh for the sum of the electric susceptibility): 64 s on 16 vCPUs (AMD EPYC).", "BSE@r²SCAN singlet and triplet excitons with their ground state and RPA screening, 5 runs (12 atoms): from 7 s (32 k-points, 6 valence and 5 conduction bands, 122 empty bands in the screening, 50 eV screening cutoff) to 5.5 min (243 k-points, 6 valence and 5 conduction bands, 122 empty bands in the screening, 50 eV screening cutoff) on 16 vCPUs, summing to 10 min.", "BSE@G₀W₀@r²SCAN singlet exciton with its quasiparticle energies and ground state (12 atoms, 128 k-points, 6 valence and 5 conduction bands, 346 empty bands in the screening, 100 eV screening cutoff): 10 min on 16 vCPUs (AMD EPYC).", "r²SCAN+SOC single point with band energies (12 atoms, 75 k-points, with a search for the band edges over many further k-points): 8 s on 16 vCPUs (Intel Xeon).", "Together these used 6.1 vCPU-hours."]}}